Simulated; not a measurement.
{"step": "RhCl(PF3)2* → Rh(PF3)2* + Cl*", "covered_by": "Al*, 10 in the cell, or 5.6 a nm²", "face": "Rh(211)", "about": "Part of a network of reactions for the thermal atomic layer deposition of Rh on itself. The slab was cut from the crystal at rev-vdW-DF2's lattice (a = 3.811 Å), and is 8.4 Å thick, with its lowest 50% of atoms held. It has (111) terraces three atoms wide, between (100) steps. In rev-vdW-DF2's tests of this slab with Cl, CO and an adatom, a finer k-mesh than the energies' moved an energy of adsorption by up to 0.02 eV (1.3%), a wider cell (where the site was the same) by 0.006 eV (0.4%), and more held layers by 0.03 eV (1.7%), where the percentages are of those energies' mean size. The clean slab has no moment in rev-vdW-DF2, but r²SCAN+rVV10 has a magnetic state that is 2 meV an atom lower, which isn't used.", "method": "Plane-wave PAW DFT in our DFT code. rev-vdW-DF2 made the structures and vibrations, from starts that learned potentials proposed, and r²SCAN+rVV10, optB88-vdW and RPBE are single points on those structures. optB88-vdW is close kin to rev-vdW-DF2, so their agreement shows little. RPBE has no dispersion, so it binds large fragments too weakly, to the slab and to each other. A star marks what is adsorbed. Energies are electronic, with no zero-point energy unless they say so. PET-MAD ran with D3 dispersion. The slab is Rh120, with its lowest 60 atoms held, in a cell of 1.78 nm² by 27.5 Å, with a dipole correction. Its k-mesh is 2×2 shifted for structures and 2×2 shifted for energies, which are extrapolated from a Gaussian smearing of 0.2 eV. Each energy had a search for lower electronic states. rev-vdW-DF2's also tested for a magnet, and the other methods have spin only where it found one. In a bond or a structure the slab's atoms are marked (s) and the layer's (l), and z is from the slab's highest atom under the layer alone. Atoms count as bonded within 1.22 times the sum of their covalent radii plus 0.1 Å, and hollows of different stacking aren't told apart. Wavenumbers are with the slab held still, so by the reduced mass the stretch of a bond to one of its atoms is too low, by up to about half where that atom is much the lighter. The layer is held still too, so the stretch of a heavy atom's bond to one of its light atoms can be several times too low. The layer serves as the surface. Its atoms stay near their places in the lowest arrangement found in which all touch the slab, and none of the slab's moves by over about 1.8 Å. Each energy is taken against that layer alone. Whatever the equation names is added to the whole layer. Whether such a layer would form, or last at a process's temperature, isn't tested here. Each reactant and product is at its lowest found, in a cell of its own with the whole layer.", "the_layer_alone_in_rev-vdW-DF2": {"copies_by_their_bonds": {"Al to 5 Rh": 10}, "contacts_of_bonding_length_between_copies": {"Al–Al": 10}}, "search": "The learned potential PET-MAD began 18 scans and 40 guesses with the bonds half made, and refined the lowest. DFT tried 2 of its lowest paths, and a lower one may exist. Moves between sites are taken to be faster than the step.", "known_errors": ["Against 15 barriers of small molecules on Ru, Rh, Ir and NiAl, derived from measurements (three are those of functionals that match molecular beams, one of them RPBE), the mean absolute error was 0.41 eV (46% of the mean size) in rev-vdW-DF2, 0.50 (55%) in r²SCAN+rVV10, 0.35 (39%) in optB88-vdW and 0.16 (18%) in RPBE. On average rev-vdW-DF2 put the 7 from the gas 0.56 eV (77%) too low, the 5 splittings on the surface 0.29 eV (31%) too low and the 3 recombinations 0.28 eV (22%) too high. In rev-vdW-DF2, 29 differences between them of over 0.2 eV (0.87 on average) were 58% off, and 86% had the right sign. So rev-vdW-DF2 missed our pass mark (0.2 eV and 25%, with differences under 50% off and 85% right in sign). RPBE met it. Trends between faces are barely tested. No measured case had a halogen, a precursor or a large ligand, or was on Mo or a silicide.", "In all 26 whole reactions that were checked against tabulated enthalpies (of metal halides, carbonyls and RuO₄), all four methods put the way from the gaseous precursor to the film too far uphill, by a mean 1.6 to 1.9 eV a molecule (47% to 57% of the mean size). Their spread doesn't show this error, and how it's shared among the steps is unknown.", "That check is of clean faces. Among spectators only two values were checked, water's binding among O on Ru and CO's barrier to burning among O on Rh (with 0.44 of a layer, against the measured 0.5), and the mean absolute error was 0.18 eV (20% of the mean size) in rev-vdW-DF2, 0.33 (37%) in r²SCAN+rVV10, 0.18 (21%) in optB88-vdW and 0.27 (30%) in RPBE. These are too few for a pass.", "A lower arrangement may exist. A fragment that is no step's reactant has seldom had such a start.", "Of 161 random states and tops on covered faces, a search twice as long from another seed found one lower by over 0.1 eV for 29 (18%), by 1.12 eV at most, and only a higher one for 25. It found one for 1 of the 2 that had none.", "In 14 random cases with no spin in the narrower cells, VASP's r²SCAN+rVV10 gave the saddles' heights over their two ends within 0.008 eV of this program's on average (1.0% of their mean size), and 0.04 eV at worst."], "outcome": "The top is a saddle that was converged on DFT's forces, with a negative curvature along its mode. DFT relaxations from its two sides gave the structures before and after it. Those could stop at 0.05 eV/Å, so either may be a shelf and no true minimum.", "top_above_the_reactants_eV": {"covered": {"rev-vdW-DF2": 0.01, "r²SCAN+rVV10": 0.03, "optB88-vdW": 0.02, "RPBE": 0.02, "range": "0.02 eV, of values near zero (0.02 eV without RPBE)"}, "clean": {"rev-vdW-DF2": 0.08, "r²SCAN+rVV10": 0.07, "optB88-vdW": 0.07, "RPBE": 0.03}}, "top_above_the_free_molecule_eV": {"covered": {"rev-vdW-DF2": -3.87, "r²SCAN+rVV10": -4.24, "optB88-vdW": -3.89, "RPBE": -2.15, "range": "2.09 eV, 59% of their mean size (0.37 eV without RPBE)", "signs": "agree"}, "clean": {"rev-vdW-DF2": -4.16, "r²SCAN+rVV10": -4.73, "optB88-vdW": -4.16, "RPBE": -2.19}}, "rise_of_the_top_from_the_clean_face_eV": {"rev-vdW-DF2": 0.29, "r²SCAN+rVV10": 0.49, "optB88-vdW": 0.26, "RPBE": 0.03, "range": "0.46 eV, 172% of their mean size (0.23 eV without RPBE)", "signs": "too near zero to tell"}, "rates": {"about": "By transition-state theory, at kT/h over the highest in free energy of the top and the two sides, with no tunnelling, diffusion or count of equivalent paths. Where two fragments meet, a constant is per site, and is to be multiplied by both coverages. The adsorbate's atoms vibrate harmonically on a rigid slab, with imaginary modes and those under 50 cm⁻¹ raised to that, which understates the entropy of what is loosely bound. They leave out the layer's own vibrations and the entropy of its arrangements. The products apart have no energy here, so no rise to them is counted.", "°C": [200, 300, 400], "forward": {"rev-vdW-DF2_zero_point_change_to_the_top_eV": -0.01, "rev-vdW-DF2_prefactor_over_the_top_at_300_°C_per_s": "2.1e+12", "log10_rate_constant_per_s": {"rev-vdW-DF2": [12.2, 12.2, 12.3], "r²SCAN+rVV10": [12.0, 12.1, 12.1], "optB88-vdW": [12.2, 12.2, 12.2], "RPBE": [12.1, 12.2, 12.2], "range": [0.2, 0.1, 0.2], "range_without_RPBE": [0.2, 0.1, 0.2]}}, "from_the_gas": {"about": "Of an ideal gas that is trapped at every collision, and then either leaves or takes this step, on 15 sites a nm².", "collisions_per_site_and_s_at_10_Pa": [4600.0, 4100.0, 3800.0], "log10_chance_per_collision": {"rev-vdW-DF2": [0.0, 0.0, 0.0], "r²SCAN+rVV10": [0.0, 0.0, 0.0], "optB88-vdW": [0.0, 0.0, 0.0], "RPBE": [0.0, 0.0, 0.0], "range": [0.0, 0.0, 0.0], "range_without_RPBE": [0.0, 0.0, 0.0]}}}, "in_rev-vdW-DF2": {"apart": {"RhCl(PF3)2*": "Rh to 2 Al and 2 Rh; Cl to 2 Rh"}, "along_the_path": {"before": {"eV_against_the_top_on_the_structures_mesh": -0.02, "parting_Rh1–Cl2_Å": 2.72, "bonded": "Rh to 2 Al and 2 Rh; Cl to 2 Rh"}, "top": {"eV_against_the_top_on_the_structures_mesh": 0.0, "parting_Rh1–Cl2_Å": 3.01, "bonded": "Rh to 2 Al and 3 Rh; Cl to 1 Al and 2 Rh"}, "after": {"eV_against_the_top_on_the_structures_mesh": -1.04, "parting_Rh1–Cl2_Å": 5.83, "bonded": "Rh to 2 Al and 3 Rh; Cl to 2 Al"}}, "at_the_top": {"bonds_to_the_slab_Å": {"Rh1–Al(l)": [2.51, 2.59], "Rh1–Rh(s)": [2.71, 2.77, 3.1], "Cl2–Rh(s)": [2.46, 2.56], "Cl2–Al(l)": [2.84]}, "own_bonds_Å": {"Rh1–P4": 2.2, "F3–P4": 1.58, "P4–F5": 1.59, "P4–F6": 1.58, "Rh1–P8": 2.21, "F7–P8": 1.58, "P8–F9": 1.58, "P8–F10": 1.58}, "bader_charge_e": -1.26, "bader_charges_e": {"Rh1": -0.75, "Cl2": -0.49, "F3": -0.8, "P4": 2.38, "F5": -0.81, "F6": -0.79, "F7": -0.79, "P8": 2.4, "F9": -0.82, "F10": -0.79}, "work_function_eV": {"the_layer_alone": 4.77, "with_it": 5.02}, "wavenumbers_cm-1": "29i 29 33 43 49 64 78 85 98 113 123 172 177 198 200 215 247 271 335 342 354 360 477 490 780 791 802 812 822 832", "structure_Å": "Rh1 0.00 0.00 1.66; Cl2 2.17 2.01 2.18; F3 -2.18 0.84 3.96; P4 -0.78 1.20 3.33; F5 -0.98 2.78 3.24; F6 0.06 1.19 4.67; F7 0.00 -1.85 4.31; P8 0.84 -1.53 3.00; F9 1.19 -3.03 2.65; F10 2.21 -1.17 3.72; Rh(s) 0.13 1.44 -0.70; Rh(s) 0.68 -1.19 -0.68; Rh(s) 2.61 0.58 0.10; Al(l) -2.15 0.97 0.58; Al(l) -1.61 -1.64 0.65; Rh(s) 2.08 3.26 0.06; Al(l) 4.47 2.34 0.54"}}, "notes": ["On the clean face, the Rh–Cl distance is already 2.88 Å in the minimum before the saddle, which is past what counts as a bond. "], "doubts": ["Some of these results are doubtful; see the notes after them."], "notes_on_the_results": {"doubts": ["In rev-vdW-DF2 2 of 4 starts of RhCl(PF3)2* didn't stay as they were. The lowest of those became Rh(PF2)(PF3)* + Cl* + F*, 2.54 eV below the given state, which may be short-lived.", "On PET-MAD 87 of 112 starts of RhCl(PF3)2* broke up, so it may split as it lands. Its state is only the lowest that stayed whole.", "RhCl(PF3)2* on the clean face is 0.16 eV higher in rev-vdW-DF2 in the lowest pose found with no bond past the usual limit.", "In rev-vdW-DF2 3 of 5 starts of RhCl(PF3)2* on the clean face didn't stay as they were. The lowest of those became Rh(PF3)* + PF3* + Cl*, 0.68 eV below the given state, which may be short-lived.", "On PET-MAD 63 of 112 starts of RhCl(PF3)2* on the clean face broke up, so it may split as it lands. Its state is only the lowest that stayed whole."]}, "run_times": ["a search for a fragment's layers with the learned potential PET-MAD (160 atoms): 5,094 s on 16 vCPUs (Intel Xeon).", "anneals by molecular dynamics, and relaxations with a learned potential, and not DFT (130 atoms): 38 s on one shared H100.", "relaxations with a learned potential, and not DFT (130 atoms): 1 s on one shared H100.", "rev-vdW-DF2 relaxation of a slab in our DFT code, 3 runs (130 atoms): 169 to 191 s each on 16 vCPUs (AMD EPYC, Intel Xeon).", "rev-vdW-DF2 single point on a slab in our DFT code, with a search for lower electronic states, 4 runs (130 to 140 atoms): 129 to 1,617 s each on 16 vCPUs (Intel Xeon).", "a search for a fragment's poses with the learned potential PET-MAD (140 atoms): 2,545 s on 16 vCPUs (AMD EPYC).", "a search for a step's saddles with the learned potential PET-MAD (140 atoms): 1,624 s on 16 vCPUs (AMD EPYC).", "rev-vdW-DF2 search for a saddle and its ends in our DFT code, with the learned potential PET-MAD choosing the steps (140 atoms): 2,063 s on 16 vCPUs (AMD EPYC).", "r²SCAN+rVV10 single point on a slab in our DFT code, with a search for lower electronic states, 2 runs (130 to 140 atoms): 261 to 346 s each on 16 vCPUs (AMD EPYC).", "optB88-vdW single point on a slab in our DFT code, with a search for lower electronic states, 2 runs (130 to 140 atoms): 98 to 231 s each on 16 vCPUs (AMD EPYC, Intel Xeon).", "RPBE single point on a slab in our DFT code, with a search for lower electronic states, 2 runs (130 to 140 atoms): 244 to 273 s each on 16 vCPUs (Intel Xeon).", "rev-vdW-DF2 force constants of an adsorbate by finite differences in our DFT code, 2 runs (140 atoms): 2,385 to 3,025 s each on 16 vCPUs (Intel Xeon)."]}